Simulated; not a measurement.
{"formula": "Sr2InGaO5", "space_group": "Cmc2_1", "property": "dielectric response", "method": {"name": "r²SCAN perturbation theory, at 0 K", "program": "dft", "known_error": "In our tests against measurements, in r²SCAN, electronic permittivities of main-group and closed-shell compounds were typically 4% too high (65 crystals), and static ones under 20 were 4% off (85, mostly measured at room temperature)."}, "notes": ["The indices and the reflectance, at normal incidence, hold well below the gap and above the vibrations, and the polarisability is by Clausius and Mossotti's relation. A single permittivity is a mean over directions, and the single index and the reflectance follow from the mean electronic permittivity. The principal indices are listed lowest first, and the birefringence is their spread.", "Tensors have x along a and y in the plane of a and b, and a Born tensor is that of the atom at its site's listed position, with a row for each direction of the field. An element's sites are numbered in the structure's order.", "The listed frequencies are harmonic, at Γ and transverse, with each degenerate set given once. Stability away from Γ wasn't calculated.", "The static permittivity is for a cell that keeps its shape, so it leaves out any part from a piezoelectric strain.", "The remaining notes are on the crystal's structure and ground state.", "The gap in r²SCAN is typically 20 to 30% too narrow, by our tests."], "structure": {"cell": {"a": 3.286, "b": 14.198, "c": 10.529}, "sites": [["Sr", "4a", 0, 0.1184, 0], ["Sr", "4a", 0, 0.1324, 0.4251], ["In", "4a", 0, 0.2177, 0.7047], ["Ga", "4a", 0, 0.4948, 0.2376], ["O", "4a", 0, 0.0539, 0.6758], ["O", "4a", 0, 0.2868, 0.0685], ["O", "4a", 0, 0.2955, 0.3385], ["O", "4a", 0, 0.3764, 0.6962], ["O", "4a", 0, 0.5002, 0.9121]], "relaxed_in": "r²SCAN", "starting_structure": "a calculated one from the Alexandria database"}, "values": {"static_permittivity": 12.8, "electronic_permittivity": 3.84, "ionic_permittivity": 8.93, "refractive_index": 1.96, "principal_refractive_indices": [1.919, 1.965, 1.996], "birefringence": 0.077, "reflectance_below_the_gap": 0.105, "electronic_polarisability_Å3_per_formula_unit": 14.3, "static_permittivity_tensor": [[11.9, 0, 0], [0, 13.2, 0], [0, 0, 13.2]], "electronic_permittivity_tensor": [[3.98, 0, 0], [0, 3.86, 0], [0, 0, 3.68]], "born_charges_e": [{"site": "Sr1", "mean": 2.49, "tensor": [[2.34, 0, 0], [0, 2.47, 0.11], [0, 0.17, 2.65]]}, {"site": "Sr2", "mean": 2.47, "tensor": [[2.37, 0, 0], [0, 2.57, 0.11], [0, 0.18, 2.47]]}, {"site": "In", "mean": 3.23, "tensor": [[3.62, 0, 0], [0, 3.35, 0.02], [0, -0.08, 2.72]]}, {"site": "Ga", "mean": 2.8, "tensor": [[2.97, 0, 0], [0, 2.95, -0.09], [0, -0.1, 2.47]]}, {"site": "O1", "mean": -2.15, "tensor": [[-2.54, 0, 0], [0, -2.3, 0.1], [0, 0.12, -1.62]]}, {"site": "O2", "mean": -2.27, "tensor": [[-2.56, 0, 0], [0, -1.94, 0.15], [0, 0.06, -2.32]]}, {"site": "O3", "mean": -2.22, "tensor": [[-2.48, 0, 0], [0, -1.99, -0.03], [0, -0.05, -2.18]]}, {"site": "O4", "mean": -2.22, "tensor": [[-1.74, 0, 0], [0, -2.89, -0.12], [0, -0.23, -2.02]]}, {"site": "O5", "mean": -2.12, "tensor": [[-1.99, 0, 0], [0, -2.2, -0.2], [0, -0.05, -2.16]]}], "infrared_active_frequencies_cm-1": [64, 100, 102, 106, 113, 114, 130, 136, 138, 145, 150, 163, 189, 191, 205, 219, 219, 229, 232, 240, 295, 298, 312, 320, 325, 327, 349, 358, 364, 380, 431, 455, 473, 477, 496, 510, 525, 561, 587, 611, 636, 659], "permittivity_that_each_adds": [0.17, 0.0, 0.02, 0.18, 0.02, 0.04, 0.01, 0.01, 1.02, 0.19, 0.09, 0.03, 0.5, 0.59, 0.2, 0.13, 0.62, 0.0, 0.02, 0.41, 0.11, 1.3, 0.35, 0.01, 0.25, 0.33, 0.75, 0.11, 0.12, 0.86, 0.0, 0.0, 0.01, 0.07, 0.11, 0.0, 0.01, 0.15, 0.08, 0.06, 0.01, 0.01], "other_optical_frequencies_cm-1": [79, 88, 114, 141, 221, 295, 317, 394, 561], "highest_polar_longitudinal_frequency_cm-1": 668}, "ground_state": {"method": "r²SCAN", "program": "dft", "energy_above_hull_meV_per_atom": 21, "magnetic_order": "none"}, "notes_on_the_results": {"notes": ["Of the 8.93 that the ions add to the mean permittivity, 1.30 comes from the vibration at 298 cm⁻¹ (kinetic energy 88% O), 1.02 from that at 138 cm⁻¹ (40% Sr, 30% O and 28% Ga) and 0.86 from that at 380 cm⁻¹ (88% O and 11% In). The lowest vibration that adds 0.1 or more is at 64 cm⁻¹ (52% Sr, 31% In and 12% O), and adds 0.17. The polar vibrations' mean frequency, weighted by what each adds and taken over inverse squares, is 196 cm⁻¹.", "The lowest optical vibration's kinetic energy is 52% Sr, 31% In and 12% O, and the highest one's 89% O and 11% Ga."]}, "run_times": {"this_property": ["r²SCAN DFPT Γ-point phonons, permittivity and Born charges with their ground state (18 atoms, 81 k-points, further k-points of its own for the field's response): 52 s on 16 vCPUs (AMD EPYC)."]}}